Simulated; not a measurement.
{"series": "The size of Fe on a site of Al in metals", "what_changes": "the host", "about": "These values are gathered from the members' own records, and the series may have further members that aren't given here. A pair of members is compared in the methods that have both. The methods disagree on it if two put it in opposite orders, each by more than any stated margin, and it's otherwise too close to tell if one is within that margin. Signs are counted likewise. A percentage is null where the mean size is within the margin. Agreement between methods doesn't show that they're right.", "quantities": [{"quantity": "the relaxation volume, in Å³", "methods_and_checks": ["Plane-wave PAW DFT, from supercells' stresses, with each method on its own lattice. On about 4×4×4 k-points the main method (PBEsol, or RPBE in Fe, Co and Ni) missed 63 measured volumes of solutes and vacancies in elemental metals by just over 25% of their mean size on average, with every clear sign right, which narrowly fails a mark that was set beforehand. It was worst in iron and for both vacancies that were checked, whose contractions came out about twice the measured ones. No compound was checked. The series' departures from straight lines depend on the k-mesh, and are unsure."], "members": [{"member": "B2 NiAl", "PBEsol": -1.3, "r²SCAN": -0.5, "RPBE": -0.7}, {"member": "B2 RuAl", "PBEsol": -1.7, "r²SCAN": -1.0, "RPBE": -1.3}, {"member": "L1₂ Al3Sc", "PBEsol": -5.0, "r²SCAN": -2.7, "RPBE": -3.9}, {"member": "θ-phase CuAl2", "PBEsol": -6.4, "r²SCAN": -4.2, "RPBE": -5.3}], "agreement": {"margin": 0.7, "all methods": {"on_each_member's_sign": {"agree": 3, "disagree": 0, "too_close_to_tell": 1}, "on_each_pair's_order": {"agree": 5, "disagree": 0, "too_close_to_tell": 1}}, "r²SCAN against PBEsol": {"on_each_member's_sign": {"agree": 3, "disagree": 0, "too_close_to_tell": 1}, "on_each_pair's_order": {"agree": 5, "disagree": 0, "too_close_to_tell": 1}, "mean_difference": 1.5, "mean_absolute_difference_as_percent_of_the_mean_size": 41.7, "mean_absolute_difference_in_changes_between_members_as_percent_of_their_mean_size": 33.3}, "RPBE against PBEsol": {"on_each_member's_sign": {"agree": 3, "disagree": 0, "too_close_to_tell": 1}, "on_each_pair's_order": {"agree": 5, "disagree": 0, "too_close_to_tell": 1}, "mean_difference": 0.8, "mean_absolute_difference_as_percent_of_the_mean_size": 22.2, "mean_absolute_difference_in_changes_between_members_as_percent_of_their_mean_size": 14.0}}}]}